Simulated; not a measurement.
{"series": "Ions by the loss of Cl from AlFₙCl, in the gas", "what_changes": "the number of F ligands, n", "about": "These values are gathered from the members' own records, and the series may have further members that aren't given here. A pair of members is compared in the methods that have both. The methods disagree on it if two put it in opposite orders, each by more than any stated margin, and it's otherwise too close to tell if one is within that margin. Signs are counted likewise. A percentage is null where the mean size is within the margin. Agreement between methods doesn't show that they're right.", "quantities": [{"quantity": "the threshold at 0 K of dissociative attachment, with the electron on what is lost, in eV", "methods_and_checks": ["A threshold is the least energy that an electron has to bring for the parts at rest, with no barrier or resonance calculated, and a negative one means that the step gives out energy. Single points in PySCF, in a triple-zeta basis with diffuse functions (quadruple zeta for CCSD(T)), on ωB97X-D3(BJ) structures, with a shared spin–orbit shift and, unless the value is vertical, zero-point energy. A member may never have been made. Each ion has the lowest form that any start reached. Other isomers weren't searched for, and may lie lower. Thresholds of attachment aren't checked against measurements."], "members": [{"member": "e⁻ + AlCl → Al + Cl⁻", "ωB97M-V": 1.72, "PBE0-D3(BJ)": 1.58, "r²SCAN-D4": 1.57, "B2GP-PLYP-D3(BJ)": 1.64, "CCSD(T)": 1.65}, {"member": "e⁻ + AlFCl → AlF + Cl⁻", "ωB97M-V": -0.87, "PBE0-D3(BJ)": -0.52, "r²SCAN-D4": -0.34, "B2GP-PLYP-D3(BJ)": -0.62, "CCSD(T)": -0.68}, {"member": "e⁻ + AlF2Cl → AlF2 + Cl⁻", "ωB97M-V": 1.46, "PBE0-D3(BJ)": 1.32, "r²SCAN-D4": 1.33, "B2GP-PLYP-D3(BJ)": 1.4, "CCSD(T)": 1.47}], "agreement": {"margin": 0.05, "all methods": {"on_each_member's_sign": {"agree": 3, "disagree": 0}, "on_each_pair's_order": {"agree": 3, "disagree": 0}}, "PBE0-D3(BJ) against ωB97M-V": {"on_each_member's_sign": {"agree": 3, "disagree": 0}, "on_each_pair's_order": {"agree": 3, "disagree": 0}, "mean_difference": 0.0233, "mean_absolute_difference_as_percent_of_the_mean_size": 15.6, "mean_absolute_difference_in_changes_between_members_as_percent_of_their_mean_size": 18.9}, "r²SCAN-D4 against ωB97M-V": {"on_each_member's_sign": {"agree": 3, "disagree": 0}, "on_each_pair's_order": {"agree": 3, "disagree": 0}, "mean_difference": 0.0833, "mean_absolute_difference_as_percent_of_the_mean_size": 20.0, "mean_absolute_difference_in_changes_between_members_as_percent_of_their_mean_size": 26.3}, "B2GP-PLYP-D3(BJ) against ωB97M-V": {"on_each_member's_sign": {"agree": 3, "disagree": 0}, "on_each_pair's_order": {"agree": 3, "disagree": 0}, "mean_difference": 0.0367, "mean_absolute_difference_as_percent_of_the_mean_size": 9.6, "mean_absolute_difference_in_changes_between_members_as_percent_of_their_mean_size": 12.7}, "CCSD(T) against ωB97M-V": {"on_each_member's_sign": {"agree": 3, "disagree": 0}, "on_each_pair's_order": {"agree": 3, "disagree": 0}, "mean_difference": 0.0433, "mean_absolute_difference_as_percent_of_the_mean_size": 6.7, "mean_absolute_difference_in_changes_between_members_as_percent_of_their_mean_size": 10.0}}}, {"quantity": "the threshold at 0 K of dissociative ionisation, in eV", "methods_and_checks": ["A threshold is the least energy that an electron has to bring for the parts at rest, with no barrier or resonance calculated, and a negative one means that the step gives out energy. Single points in PySCF, in a triple-zeta basis with diffuse functions (quadruple zeta for CCSD(T)), on ωB97X-D3(BJ) structures, with a shared spin–orbit shift and, unless the value is vertical, zero-point energy. A member may never have been made. Each ion has the lowest form that any start reached. Other isomers weren't searched for, and may lie lower. The check that follows covers only the members that are marked as within it. On 16 measured thresholds of dissociative ionisation (of halomethanes, three hydrides and three carbonyls), ωB97M-V is off by a mean of 0.25 eV (2.1%), which passes the limit of 3% that was set beforehand, as do its trends."], "members": [{"member": "e⁻ + AlCl → Al⁺ + Cl + 2 e⁻", "ωB97M-V": 10.96, "PBE0-D3(BJ)": 11.19, "r²SCAN-D4": 11.31, "B2GP-PLYP-D3(BJ)": 11.03, "CCSD(T)": 11.14}, {"member": "e⁻ + AlFCl → AlF⁺ + Cl + 2 e⁻", "ωB97M-V": 12.47, "PBE0-D3(BJ)": 12.59, "r²SCAN-D4": 12.63, "B2GP-PLYP-D3(BJ)": 12.46, "CCSD(T)": 12.51}, {"member": "e⁻ + AlF2Cl → AlF2⁺ + Cl + 2 e⁻", "ωB97M-V": 13.62, "PBE0-D3(BJ)": 13.64, "r²SCAN-D4": 13.7, "B2GP-PLYP-D3(BJ)": 13.58, "CCSD(T)": 13.63}], "agreement": {"margin": 0.05, "all methods": {"on_each_member's_sign": {"agree": 3, "disagree": 0}, "on_each_pair's_order": {"agree": 3, "disagree": 0}}, "PBE0-D3(BJ) against ωB97M-V": {"on_each_member's_sign": {"agree": 3, "disagree": 0}, "on_each_pair's_order": {"agree": 3, "disagree": 0}, "mean_difference": 0.123, "mean_absolute_difference_as_percent_of_the_mean_size": 1.0, "mean_absolute_difference_in_changes_between_members_as_percent_of_their_mean_size": 7.9}, "r²SCAN-D4 against ωB97M-V": {"on_each_member's_sign": {"agree": 3, "disagree": 0}, "on_each_pair's_order": {"agree": 3, "disagree": 0}, "mean_difference": 0.197, "mean_absolute_difference_as_percent_of_the_mean_size": 1.6, "mean_absolute_difference_in_changes_between_members_as_percent_of_their_mean_size": 10.2}, "B2GP-PLYP-D3(BJ) against ωB97M-V": {"on_each_member's_sign": {"agree": 3, "disagree": 0}, "on_each_pair's_order": {"agree": 3, "disagree": 0}, "mean_difference": 0.00667, "mean_absolute_difference_as_percent_of_the_mean_size": 0.3, "mean_absolute_difference_in_changes_between_members_as_percent_of_their_mean_size": 4.1}, "CCSD(T) against ωB97M-V": {"on_each_member's_sign": {"agree": 3, "disagree": 0}, "on_each_pair's_order": {"agree": 3, "disagree": 0}, "mean_difference": 0.0767, "mean_absolute_difference_as_percent_of_the_mean_size": 0.6, "mean_absolute_difference_in_changes_between_members_as_percent_of_their_mean_size": 6.4}}}, {"quantity": "the threshold at 0 K of dissociative attachment, with the electron on what remains, in eV", "methods_and_checks": ["A threshold is the least energy that an electron has to bring for the parts at rest, with no barrier or resonance calculated, and a negative one means that the step gives out energy. Single points in PySCF, in a triple-zeta basis with diffuse functions (quadruple zeta for CCSD(T)), on ωB97X-D3(BJ) structures, with a shared spin–orbit shift and, unless the value is vertical, zero-point energy. A member may never have been made. Each ion has the lowest form that any start reached. Other isomers weren't searched for, and may lie lower. Thresholds of attachment aren't checked against measurements."], "members": [{"member": "e⁻ + AlCl → Al⁻ + Cl", "ωB97M-V": 4.98, "PBE0-D3(BJ)": 4.6, "r²SCAN-D4": 4.56, "B2GP-PLYP-D3(BJ)": 4.85, "CCSD(T)": 4.74}, {"member": "e⁻ + AlF2Cl → AlF2⁻ + Cl", "ωB97M-V": 2.97, "PBE0-D3(BJ)": 2.95, "r²SCAN-D4": 3.13, "B2GP-PLYP-D3(BJ)": 3.03, "CCSD(T)": 3.0}], "agreement": {"margin": 0.05, "all methods": {"on_each_member's_sign": {"agree": 2, "disagree": 0}, "on_each_pair's_order": {"agree": 1, "disagree": 0}}, "PBE0-D3(BJ) against ωB97M-V": {"on_each_member's_sign": {"agree": 2, "disagree": 0}, "on_each_pair's_order": {"agree": 1, "disagree": 0}, "mean_difference": -0.2, "mean_absolute_difference_as_percent_of_the_mean_size": 5.0, "mean_absolute_difference_in_changes_between_members_as_percent_of_their_mean_size": 17.9}, "r²SCAN-D4 against ωB97M-V": {"on_each_member's_sign": {"agree": 2, "disagree": 0}, "on_each_pair's_order": {"agree": 1, "disagree": 0}, "mean_difference": -0.13, "mean_absolute_difference_as_percent_of_the_mean_size": 7.3, "mean_absolute_difference_in_changes_between_members_as_percent_of_their_mean_size": 28.9}, "B2GP-PLYP-D3(BJ) against ωB97M-V": {"on_each_member's_sign": {"agree": 2, "disagree": 0}, "on_each_pair's_order": {"agree": 1, "disagree": 0}, "mean_difference": -0.035, "mean_absolute_difference_as_percent_of_the_mean_size": 2.4, "mean_absolute_difference_in_changes_between_members_as_percent_of_their_mean_size": 9.5}, "CCSD(T) against ωB97M-V": {"on_each_member's_sign": {"agree": 2, "disagree": 0}, "on_each_pair's_order": {"agree": 1, "disagree": 0}, "mean_difference": -0.105, "mean_absolute_difference_as_percent_of_the_mean_size": 3.4, "mean_absolute_difference_in_changes_between_members_as_percent_of_their_mean_size": 13.4}}}]}